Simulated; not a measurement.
{"formula": "Rb5Zr4F21", "space_group": "P2_1", "property": "spin–orbit splittings at the band edges", "method": {"name": "r²SCAN with spin–orbit coupling", "program": "dft", "known_error": "In our tests on 11 semiconductors with no atom heavier than tellurium, r²SCAN's split-off energies were typically 5% under the measured ones (in Carrier and Wei, arXiv:cond-mat/0403409), while its gaps are usually too narrow, and its spin splittings have had only one test against measurement (Sakano et al., arXiv:1205.3005)."}, "notes": ["The bands, and so the gap, were made self-consistent with spin–orbit coupling, with no atom moved.", "Coordinates of k are in the reciprocal axes of the conventional cell.", "The remaining notes are on the crystal's structure and ground state.", "The gap of a halide in r²SCAN is typically 25 to 35% too narrow, by our tests."], "structure": {"cell": {"a": 7.819, "b": 11.175, "c": 11.574, "beta": 98.42}, "sites": [["Rb", "2a", 0.0248, 0, 0.2431], ["Rb", "2a", 0.1616, 0.6639, 0.3984], ["Rb", "2a", 0.1905, 0.8468, 0.9542], ["Rb", "2a", 0.2817, 0.5093, 0.1099], ["Rb", "2a", 0.3171, 0.9622, 0.6106], ["Zr", "2a", 0.1707, 0.291, 0.4113], ["Zr", "2a", 0.213, 0.1857, 0.9095], ["Zr", "2a", 0.4669, 0.6466, 0.7754], ["Zr", "2a", 0.4974, 0.826, 0.268], ["F", "2a", -0.0051, 0.2805, 0.2705], ["F", "2a", 0.0111, 0.3769, 0.499], ["F", "2a", 0.063, 0.0809, 0.7929], ["F", "2a", 0.0406, 0.1172, 0.005], ["F", "2a", 0.1027, 0.1317, 0.4689], ["F", "2a", 0.1128, 0.3478, 0.9391], ["F", "2a", 0.2322, 0.264, 0.7431], ["F", "2a", 0.2559, 0.7788, 0.187], ["F", "2a", 0.2835, 0.4316, 0.3479], ["F", "2a", 0.2981, 0.6184, 0.8838], ["F", "2a", 0.3348, 0.6936, 0.6219], ["F", "2a", 0.3233, 0.179, 0.3195], ["F", "2a", 0.3386, 0.1992, 0.086], ["F", "2a", 0.344, 0.8916, 0.3787], ["F", "2a", 0.3437, 0.4822, 0.701], ["F", "2a", 0.3634, 0.3013, 0.5512], ["F", "2a", 0.381, 0.0526, 0.9104], ["F", "2a", 0.3861, 0.9898, 0.1741], ["F", "2a", 0.4327, 0.8218, 0.8], ["F", "2a", 0.4556, 0.2927, 0.905], ["F", "2a", 0.4809, 0.6514, 0.3031]], "relaxed_in": "r²SCAN", "starting_structure": "a measured one from the Crystallography Open Database"}, "values": {"r²SCAN_gap_without_the_coupling_eV": 6.68, "r²SCAN_gap_with_the_coupling_eV": 6.68, "valence_top_at": "zone-boundary point k = (0.5, 0, −0.5)", "conduction_bottom_at": "zone-boundary point k = (0.5, 0, −0.5)", "valence_spin_splitting_meV": 0, "valence_spin_splitting_coefficient_α_eV_Å": "under 0.05", "conduction_spin_splitting_meV": 0, "conduction_spin_splitting_coefficient_α_eV_Å": "under 0.05"}, "ground_state": {"method": "r²SCAN", "program": "dft", "energy_above_hull_meV_per_atom": 9, "magnetic_order": "none"}, "notes_on_the_results": {"notes": ["Without the coupling, neither edge is a threefold level that lies clear of the other bands, so no split-off energy is given.", "Spins at the valence edge: the band's two branches lie within 1 meV of each other. Near the zone-boundary point k = (0.5, 0, −0.5) they have no splitting that is linear in k, or one with a coefficient under 0.05 eV Å. The fit gives about 0.007, which is too small to be resolved here.", "Spins at the conduction edge: the band's two branches lie within 1 meV of each other. Near the zone-boundary point k = (0.5, 0, −0.5) they have no splitting that is linear in k, or one with a coefficient under 0.05 eV Å. The fit gives about 0.011, which is too small to be resolved here."]}, "run_times": {"this_property": ["r²SCAN+SOC single point with band energies (60 atoms, 12 k-points, with a search for the band edges over many further k-points): 14 min on 16 vCPUs (Intel Xeon)."]}}